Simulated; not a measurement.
{"material": "PtS₂ on WSe₂", "family": "stacked monolayers of transition-metal dichalcogenides", "design": {"first": "WSe2", "second": "PtS2"}, "what": "The band offsets of one monolayer on another. The barrier for an electron is the second sheet's conduction edge less the first's, and for a hole the first's valence edge less the second's. Where a sheet's two faces are of different elements, the one named last faces the other sheet. A polar sheet's free structure may be given either way up. No sheet's stability was tested. Structures are Cartesian, in Å.", "method": "Each free sheet is relaxed in r²SCAN+rVV10 within its structure type, after a rough relaxation in PBEsol. Its band edges against the vacuum are HSE06's, with r²SCAN's shift by spin–orbit coupling. A slightly strained common cell, relaxed in r²SCAN+rVV10, adds the dipole that joining makes. It stands for a twisted or incommensurate stack, on which the spacing and binding depend. The sheets' mixing of states and screening of each other are left out, as are excitons, and an alloy is one ordered cell. All is in VASP, without spin polarisation.", "check_against_measurements": {"summary": "Five measured barriers for electrons, all between dichalcogenides of Mo, W or Pt, were missed by 0.07 eV on average, and the difference between two that share a sheet by 0.13 eV, against 0.29 for predicting no change. Three are differences of excitons' energies that neglect their binding, so are probably too small (Baranowski 2017, Catanzaro 2023, Zhao 2024), one is converted from a valence offset (Li 2021, with Goryca 2019's gaps), and the only one from tunnelling spectra was missed by 0.26 eV (Zhang 2025). No polar sheet, no sheet of Zr, Hf or Pd, and no gap or binding energy was checked.", "properties": {"barrier for electrons": {"bar": "missed, with only five measured junctions and four independent changes, where it asks for six of each (their error in a change was 0.13 eV, against 0.29 for predicting none)", "least_change_taken_as_resolved": "0.3 eV"}}, "failed": {"barrier for holes": "an error in a change of 1.12 eV, against a bar of 0.35 and 1.07 for predicting no change, mostly through three doubtful measurements among nine"}}, "first": {"name": "WSe2", "formula": "WSe2", "structure_type": "trigonal prisms, like MoS₂", "edges_against_the_facing_vacuum_eV": {"r2SCAN": {"valence": -5.308, "conduction": -3.622}, "HSE06": {"valence": -5.493, "conduction": -3.472}, "HSE06_with_spin_orbit_shift": {"valence": -5.248, "conduction": -3.527}}, "edges_in_this_cell's_zone": ["K", "K"], "gap_eV": 1.72, "least_direct_gap_eV": 1.72, "vacuum_rise_from_far_to_facing_side_eV": -0.0, "before_relaxing": {"symbols": ["Se", "W", "Se"], "cell": [[3.3667, 0.0, 0.0], [-1.68335, 2.915648, 0.0], [0.0, 0.0, 17.362545]], "positions": [[-0.0, 1.943765, 7.0], [0.0, 0.0, 8.681272], [-0.0, 1.943765, 10.362545]]}, "relaxed": {"symbols": ["Se", "W", "Se"], "cell": [[3.304491, 0.0, 0.0], [-1.652245, 2.861773, 0.0], [0.0, 0.0, 17.333978]], "positions": [[-0.0, 1.907849, 7.0], [-0.0, 0.0, 8.666989], [-0.0, 1.907849, 10.333978]]}}, "second": {"name": "PtS2", "formula": "PtS2", "structure_type": "octahedra, like CdI₂", "edges_against_the_facing_vacuum_eV": {"r2SCAN": {"valence": -6.638, "conduction": -4.574}, "HSE06": {"valence": -7.033, "conduction": -4.344}, "HSE06_with_spin_orbit_shift": {"valence": -6.944, "conduction": -4.323}}, "edges_in_this_cell's_zone": ["0.49 Å⁻¹ from Γ", "0.46 Å⁻¹ from Γ"], "gap_eV": 2.621, "least_direct_gap_eV": 2.742, "vacuum_rise_from_far_to_facing_side_eV": -0.0, "before_relaxing": {"symbols": ["S", "Pt", "S"], "cell": [[3.4463, 0.0, 0.0], [-1.72315, 2.984583, 0.0], [0.0, 0.0, 16.719636]], "positions": [[-0.0, 1.989722, 7.0], [0.0, 0.0, 8.359818], [1.72315, 0.994861, 9.719636]]}, "relaxed": {"symbols": ["S", "Pt", "S"], "cell": [[3.526141, 0.0, 0.0], [-1.76307, 3.053728, 0.0], [0.0, 0.0, 16.491463]], "positions": [[-0.0, 2.035818, 7.0], [-0.0, 0.0, 8.245732], [1.76307, 1.017909, 9.491463]]}}, "alignment": "type II, with electrons in PtS₂ and holes in WSe₂, 1.00 eV apart", "barriers_from_first_into_second_eV": {"electron": -0.723, "hole": 1.623}, "stack": {"principal_strains": [[0.0127, 0.0127], [-0.0122, -0.0122]], "spacing_A": 3.453, "rigid_binding_meV_per_A2": 16.02, "rise_of_second_sheet_by_the_dipole_eV": 0.073, "before_relaxing": {"symbols": ["Se", "W", "Se", "Se", "W", "Se", "Se", "W", "Se", "Se", "W", "Se", "Se", "W", "Se", "Se", "W", "Se", "Se", "W", "Se", "Se", "W", "Se", "Se", "W", "Se", "Se", "W", "Se", "Se", "W", "Se", "Se", "W", "Se", "Se", "W", "Se", "S", "Pt", "S", "S", "Pt", "S", "S", "Pt", "S", "S", "Pt", "S", "S", "Pt", "S", "S", "Pt", "S", "S", "Pt", "S", "S", "Pt", "S", "S", "Pt", "S", "S", "Pt", "S", "S", "Pt", "S", "S", "Pt", "S"], "cell": [[12.065646, 0.0, 0.0], [6.032824, 10.449156, 0.0], [0.0, 0.0, 23.164441]], "positions": [[10.673458, 8.30574, 7.0], [9.281267, 9.645375, 8.666989], [10.673458, 8.30574, 10.333978], [13.921901, 7.501958, 7.0], [12.52971, 8.841594, 8.666989], [13.921901, 7.501958, 10.333978], [5.104698, 6.698177, 7.0], [15.778153, 8.037813, 8.666989], [5.104698, 6.698177, 10.333978], [8.353141, 5.894396, 7.0], [6.96095, 7.234031, 8.666989], [8.353141, 5.894396, 10.333978], [11.601584, 5.090615, 7.0], [10.209394, 6.43025, 8.666989], [11.601584, 5.090615, 10.333978], [2.784381, 4.286833, 7.0], [13.457837, 5.626469, 8.666989], [2.784381, 4.286833, 10.333978], [6.032824, 3.483052, 7.0], [4.640634, 4.822688, 8.666989], [6.032824, 3.483052, 10.333978], [9.281267, 2.679271, 7.0], [7.889077, 4.018906, 8.666989], [9.281267, 2.679271, 10.333978], [12.52971, 1.87549, 7.0], [11.13752, 3.215125, 8.666989], [12.52971, 1.87549, 10.333978], [3.712507, 1.071708, 7.0], [2.320317, 2.411344, 8.666989], [3.712507, 1.071708, 10.333978], [6.96095, 0.267927, 7.0], [5.56876, 1.607563, 8.666989], [6.96095, 0.267927, 10.333978], [16.242217, 9.913302, 7.0], [8.817203, 0.803781, 8.666989], [16.242217, 9.913302, 10.333978], [7.425014, 9.109521, 7.0], [0.0, 0.0, 8.666989], [7.425014, 9.109521, 10.333978], [14.386588, 7.136105, 16.164441], [15.392059, 8.87763, 14.918709], [13.381118, 8.87763, 13.672978], [11.370177, 5.394579, 16.164441], [12.375647, 7.136104, 14.918709], [10.364707, 7.136104, 13.672978], [11.370176, 1.911526, 16.164441], [12.375646, 3.653052, 14.918709], [10.364706, 3.653052, 13.672978], [8.353765, 7.136105, 16.164441], [9.359236, 8.87763, 14.918709], [7.348295, 8.87763, 13.672978], [8.353765, 3.653053, 16.164441], [9.359235, 5.394578, 14.918709], [7.348295, 5.394578, 13.672978], [8.353765, 0.17, 16.164441], [9.359235, 1.911526, 14.918709], [7.348294, 1.911526, 13.672978], [5.337354, 5.394579, 16.164441], [6.342824, 7.136104, 14.918709], [4.331884, 7.136104, 13.672978], [5.337353, 1.911526, 16.164441], [6.342823, 3.653052, 14.918709], [4.331883, 3.653052, 13.672978], [11.370177, 8.877631, 16.164441], [6.342823, 0.17, 14.918709], [4.331883, 0.17, 13.672978], [2.320942, 3.653053, 16.164441], [3.326412, 5.394578, 14.918709], [13.381118, 5.394578, 13.672978], [2.320942, 0.17, 16.164441], [3.326412, 1.911526, 14.918709], [1.315471, 1.911526, 13.672978], [5.337354, 8.877631, 16.164441], [0.31, 0.17, 14.918709], [10.364706, 0.17, 13.672978]]}, "relaxed": {"symbols": ["Se", "W", "Se", "Se", "W", "Se", "Se", "W", "Se", "Se", "W", "Se", "Se", "W", "Se", "Se", "W", "Se", "Se", "W", "Se", "Se", "W", "Se", "Se", "W", "Se", "Se", "W", "Se", "Se", "W", "Se", "Se", "W", "Se", "Se", "W", "Se", "S", "Pt", "S", "S", "Pt", "S", "S", "Pt", "S", "S", "Pt", "S", "S", "Pt", "S", "S", "Pt", "S", "S", "Pt", "S", "S", "Pt", "S", "S", "Pt", "S", "S", "Pt", "S", "S", "Pt", "S", "S", "Pt", "S"], "cell": [[12.065646, 0.0, 0.0], [6.032824, 10.449156, 0.0], [0.0, 0.0, 23.300476]], "positions": [[10.673871, 8.306042, 7.002161], [9.282815, 9.648399, 8.651715], [10.67473, 8.310648, 10.30657], [13.921895, 7.501811, 7.002624], [12.530983, 8.842089, 8.65539], [13.923813, 7.498587, 10.309121], [5.105813, 6.697095, 7.000996], [15.779086, 8.034419, 8.652425], [5.110704, 6.695321, 10.303252], [8.353872, 5.893672, 7.002036], [6.963465, 7.233296, 8.651229], [8.358223, 5.896923, 10.30648], [11.601765, 5.090515, 7.002877], [10.210532, 6.431403, 8.654689], [11.600786, 5.091227, 10.310454], [2.784666, 4.287072, 7.002772], [13.457921, 5.6255, 8.655528], [2.783077, 4.287045, 10.310371], [6.033182, 3.482779, 7.004011], [4.640998, 4.821376, 8.655488], [6.034375, 3.483614, 10.311311], [9.280206, 2.678568, 7.002321], [7.889631, 4.018806, 8.656211], [9.27935, 2.676539, 10.309254], [12.528884, 1.875672, 7.00126], [11.134636, 3.215783, 8.654231], [12.523337, 1.875531, 10.302446], [3.712644, 1.073354, 7.001575], [2.318474, 2.413203, 8.65382], [3.708549, 1.076989, 10.305978], [6.960506, 0.268184, 7.002943], [5.568832, 1.608078, 8.656499], [6.959946, 0.266733, 10.310587], [16.241992, 9.912862, 7.001003], [8.815593, 0.802474, 8.654689], [16.241148, 9.906868, 10.300876], [7.425269, 9.110153, 7.0], [-0.001397, 0.000167, 8.650619], [7.426045, 9.11231, 10.29593], [14.386132, 7.135737, 16.298318], [15.390871, 8.87788, 15.028113], [13.379658, 8.881757, 13.755895], [11.369326, 5.394376, 16.296257], [12.376136, 7.136158, 15.025614], [10.36373, 7.129749, 13.757388], [11.369995, 1.912523, 16.299263], [12.376103, 3.653359, 15.026235], [10.366289, 3.655084, 13.756191], [8.35317, 7.134559, 16.299368], [9.360389, 8.875371, 15.028831], [7.347699, 8.87628, 13.768085], [8.352413, 3.653781, 16.300205], [9.358632, 5.394315, 15.028024], [7.343546, 5.391764, 13.760355], [8.352996, 0.171173, 16.298167], [9.359571, 1.91352, 15.028722], [7.348391, 1.911825, 13.755411], [5.335517, 5.392805, 16.297992], [6.341787, 7.135252, 15.030209], [4.327251, 7.137748, 13.761334], [5.338269, 1.910592, 16.300476], [6.34193, 3.651774, 15.027944], [4.33303, 3.653976, 13.756022], [11.371204, 8.877753, 16.299116], [6.343368, 0.170108, 15.028818], [4.33511, 0.166513, 13.761016], [2.321228, 3.6528, 16.298748], [3.325304, 5.394382, 15.027646], [13.381517, 5.39625, 13.754719], [2.32182, 0.169349, 16.297883], [3.328173, 1.911406, 15.028738], [1.322628, 1.911126, 13.761884], [5.336313, 8.878313, 16.299413], [0.310448, 0.171157, 15.030915], [10.365032, 0.176644, 13.765034]]}}, "run_times": ["r²SCAN+rVV10 relaxation of a free sheet in VASP, on 10×10 k-points (3 atoms): 314 s on 16 vCPUs (Intel Xeon).", "r²SCAN and HSE06 bands of a free sheet in VASP, on 18×18 k-points, 2 runs (3 atoms): 209 to 285 s each on 16 vCPUs (AMD EPYC, Intel Xeon).", "r²SCAN bands of a free sheet with spin–orbit coupling in VASP, on 36×36 k-points, 2 runs (3 atoms): 313 to 575 s each on 16 vCPUs (AMD EPYC).", "r²SCAN+rVV10 relaxation of a free sheet in VASP, on 9×9 k-points (3 atoms): 196 s on 16 vCPUs (Intel Xeon).", "r²SCAN+rVV10 search for the stack's spacing in VASP, on 2×2 k-points (75 atoms): 832 s on 60 vCPUs (Intel Xeon).", "r²SCAN+rVV10 relaxation of the stack in VASP, on 2×2 k-points (75 atoms): 749 s on 60 vCPUs (Intel Xeon).", "r²SCAN+rVV10 energy and dipole of the stack in VASP, on 2×2 k-points (75 atoms): 365 s on 60 vCPUs (Intel Xeon).", "r²SCAN+rVV10 energy and dipole of the stack's lower sheet in VASP, on 2×2 k-points (39 atoms): 646 s on 60 vCPUs (AMD EPYC).", "r²SCAN+rVV10 energy and dipole of the stack's upper sheet in VASP, on 2×2 k-points (36 atoms): 184 s on 60 vCPUs (Intel Xeon)."]}